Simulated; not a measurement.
{"material": "amorphous Si₈₃Ca₁₇ oxide", "nominal_atomic_percent": {"Ca": 6.01, "O": 64.66, "Si": 29.33}, "how_its_cells_were_made": "The learned potential PET-MAD-S 1.6 cooled 6 melts of about 99 atoms (starting temperature 3900 to 4400 K) at 85 to 97 K/ps, with its pressure corrected to DFT's, to 45% of their starting temperature, and then to 300 K in a few ps. VASP, in r²SCAN+rVV10 without spin, then relaxed each glass's atoms and volume at 0 K. Springs kept the hot anions from pairing. So fast a quench leaves more disorder than a real glass has, and the composition may really crystallise or unmix.", "cell": "Number 5 of 6. One cell's values scatter about the glass's.", "atoms_in_the_cell": {"Ca": 6, "O": 64, "Si": 29}, "structure": {"method": "A learned potential's quench, last relaxed in r²SCAN+rVV10 by our DFT code.", "cubic_cell_side_angstrom": 11.254, "positions_angstrom": {"Ca": [[9.68, 1.12, 1.14], [7.37, 8.38, 8.91], [4.14, 11.11, 8.18], [10.03, 8.75, 11.2], [9.43, 9.2, 5.48], [6.29, 1.95, 6.07]], "O": [[1.88, 10.92, 7.78], [10.39, 10.84, 7.27], [4.79, 10.29, 2.28], [7.52, 9.35, 6.65], [1.63, 3.13, 1.41], [6.05, 8.53, 0.76], [10.14, 7.2, 1.97], [6.0, 2.74, 10.38], [6.46, 5.64, 6.16], [0.68, 9.55, 5.74], [9.25, 10.59, 3.73], [5.48, 8.75, 4.95], [5.14, 8.91, 7.54], [6.52, 3.31, 4.34], [1.97, 2.46, 4.04], [1.55, 7.34, 1.71], [10.84, 4.46, 8.17], [8.51, 0.86, 5.83], [2.87, 8.51, 4.71], [10.81, 4.42, 5.55], [0.37, 1.0, 2.55], [8.7, 10.07, 9.91], [4.36, 6.32, 4.66], [4.14, 1.33, 3.33], [7.58, 0.87, 11.12], [8.39, 1.01, 8.45], [1.37, 4.02, 10.12], [10.6, 2.77, 0.15], [7.53, 6.85, 2.21], [6.48, 3.88, 8.06], [2.89, 8.34, 8.56], [6.77, 2.55, 1.68], [5.97, 5.97, 0.3], [2.52, 0.13, 1.53], [3.29, 6.35, 11.18], [5.11, 7.29, 9.5], [3.44, 1.83, 6.05], [10.95, 3.31, 3.19], [4.31, 4.12, 6.17], [1.42, 6.19, 8.52], [7.82, 6.3, 8.31], [5.44, 11.11, 6.31], [6.19, 10.91, 9.23], [4.87, 1.07, 0.72], [1.21, 7.93, 10.5], [1.11, 9.74, 3.1], [3.4, 8.87, 0.53], [11.22, 10.47, 0.8], [8.75, 1.96, 3.28], [8.56, 4.15, 6.79], [9.0, 7.49, 4.4], [6.82, 0.78, 3.88], [4.34, 2.51, 8.28], [2.07, 3.76, 7.59], [9.2, 5.13, 3.37], [0.48, 5.76, 3.49], [0.22, 5.26, 0.82], [4.42, 7.78, 2.67], [8.17, 7.51, 10.94], [4.14, 6.44, 7.21], [10.34, 2.21, 7.03], [4.51, 4.73, 9.66], [2.51, 11.13, 4.75], [0.33, 8.71, 8.17]], "Si": [[8.9, 6.72, 3.05], [1.12, 4.6, 8.64], [7.1, 2.35, 3.26], [4.74, 6.06, 10.54], [0.63, 10.13, 7.31], [1.0, 10.87, 1.93], [5.37, 3.48, 9.14], [8.45, 0.58, 4.18], [7.41, 5.12, 7.39], [6.29, 1.77, 0.36], [0.99, 2.5, 2.76], [4.05, 0.43, 1.96], [4.31, 7.7, 8.15], [4.88, 5.63, 6.0], [3.04, 1.36, 4.53], [4.7, 8.88, 1.53], [6.01, 9.61, 6.25], [2.38, 7.62, 0.37], [1.8, 9.7, 4.56], [10.62, 4.66, 3.97], [7.68, 0.03, 9.63], [4.31, 7.88, 4.27], [9.42, 0.9, 7.21], [0.57, 3.75, 0.28], [1.42, 7.75, 8.89], [10.13, 3.82, 6.88], [0.29, 6.36, 2.0], [3.41, 3.12, 7.03], [7.02, 7.19, 0.72]]}}, "density": {"method": "The volume that VASP's r²SCAN+rVV10 gave after the learned potential's quench.", "known_error": "It was 4% from the measured density (root mean square) in 45 oxide glasses and dense films.", "g_per_cm3": 2.42}, "thermal_conductivity": {"method": "Calculated by the harmonic theory of Allen and Feldman, in r²SCAN+rVV10 without spin, by our plane-wave PAW DFT code. That relaxed the cell's atoms again at its volume, to 0.003 eV/Å, and found its force constants by perturbation theory, at 500 eV and Γ. They were interpolated to 4×4×4 wavevectors, with the long-ranged forces of the Born charges. A mode's diffusivity sums its couplings to the others by the heat flux, and we gave that sum's delta function a Gaussian's standard deviation of 1.4 meV, which is four spacings of the lower half of the modes. The modes have Bose–Einstein statistics, and the structure is frozen at every temperature. Anharmonicity, the long free paths of sound waves, any electrons' heat and a film's interfaces are left out.", "known_error": "It usually reads low, and it failed its check on films. For about 55 bulk oxide glasses at room temperature, it gave a median 0.8 of the measured value, and 0.65 to 1.1 for eight in ten. About a quarter of those were measured as diffusivities, which we multiplied by our own heat capacities. For 19 oxide and nitride films the median was 0.8 too, but that range was 0.5 to 1.6, and it predicted the changes between one laboratory's films no better than assuming none. In–Zn and In–Ga–Zn oxides read 0.45 to 0.75, and no oxide of Hf or Zr could be checked. Other temperatures are nearly unchecked, and the cold values can be much lower still, as Si₃N₄'s was at 100 K.", "at_300_k_w_per_m_k": 0.865, "along_x_y_and_z_at_300_k_w_per_m_k": [0.812, 0.799, 0.984], "by_temperature_w_per_m_k": {"100 K": 0.447, "150 K": 0.612, "200 K": 0.725, "250 K": 0.805, "300 K": 0.865, "400 K": 0.948, "500 K": 1.0, "600 K": 1.03}}, "dielectric_response": {"method": "Perturbation theory in r²SCAN+rVV10 by our DFT code, on a shifted 2×2×2 mesh, with the ions' part from the harmonic modes at Γ. One soft mode can dominate that part in a cell.", "known_error": "These weren't themselves checked against measurements. In 356 oxide cells both constants were a median 2% above those of a method in VASP, whose static constant erred by about 25% against measured oxides. That one was 1.6 to 1.8 times too high for five of nine films with much La or Zr, and only 0.4 to 0.6 of the four highest measured constants, those of Nb₂O₅, SrTa₂O₆, LaLuO₃ and a bismuth borate.", "electronic_dielectric_constant": 2.32, "static_dielectric_constant": 5.2, "mean_born_charges_e": {"Ca": 2.33, "O": -1.65, "Si": 3.16}}, "run_times": ["r²SCAN+rVV10 relaxation, perturbation theory with a field and Allen–Feldman sums in our DFT code (99 atoms): 387 s on 16 vCPUs (AMD EPYC)."]}